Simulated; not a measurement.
{"material": "amorphous Si₆₆Zr₁₉La₁₅ oxynitride with 31% N", "nominal_atomic_percent": {"La": 5.62, "N": 19.38, "O": 43.13, "Si": 24.75, "Zr": 7.13}, "how_its_cells_were_made": "The learned potential PET-MAD-S 1.6 cooled 6 melts of about 101 atoms (starting temperature 3900 to 4100 K) at 86 to 91 K/ps, with its pressure corrected to DFT's, to 45% of their starting temperature, and then to 300 K in a few ps. VASP, in r²SCAN+rVV10 without spin, then relaxed each glass's atoms and volume at 0 K. Springs kept the hot anions from pairing. So fast a quench leaves more disorder than a real glass has, and the composition may really crystallise or unmix.", "cell": "Number 1 of 6. One cell's values scatter about the glass's.", "atoms_in_the_cell": {"La": 6, "N": 20, "O": 43, "Si": 25, "Zr": 7}, "structure": {"method": "A learned potential's quench, last relaxed in r²SCAN+rVV10 by our DFT code.", "cubic_cell_side_angstrom": 10.87, "positions_angstrom": {"La": [[0.08, 8.71, 1.44], [3.8, 7.28, 10.58], [7.82, 2.61, 8.83], [9.71, 1.58, 2.48], [5.46, 6.04, 3.77], [5.98, 9.96, 2.78]], "N": [[10.22, 4.38, 6.86], [8.05, 10.36, 9.66], [3.77, 2.16, 3.96], [5.43, 6.22, 9.0], [7.85, 2.64, 6.25], [0.48, 3.89, 1.17], [3.87, 10.68, 9.66], [2.89, 10.33, 3.32], [10.44, 9.01, 9.93], [1.37, 1.53, 2.28], [4.01, 10.37, 6.93], [5.91, 9.11, 8.28], [1.46, 6.27, 5.55], [2.0, 9.86, 0.56], [1.71, 1.38, 5.15], [1.78, 9.02, 5.63], [1.59, 1.65, 10.32], [5.75, 3.86, 2.51], [10.41, 6.11, 9.41], [9.9, 1.22, 8.97]], "O": [[9.71, 0.04, 0.55], [10.11, 7.72, 5.33], [10.51, 0.0, 6.29], [10.17, 10.01, 3.32], [0.33, 7.85, 7.62], [3.32, 8.22, 8.64], [6.3, 9.86, 0.43], [4.21, 8.71, 1.65], [1.06, 2.09, 7.53], [1.44, 10.52, 8.69], [8.27, 3.65, 1.15], [7.6, 0.6, 1.65], [9.2, 6.52, 1.28], [10.77, 3.62, 9.37], [7.3, 9.26, 4.54], [2.15, 7.74, 3.36], [6.24, 2.56, 10.83], [1.97, 6.25, 0.74], [6.46, 4.67, 7.23], [10.18, 3.29, 4.4], [1.72, 5.13, 8.02], [8.54, 7.86, 8.46], [3.97, 5.7, 6.7], [4.28, 0.49, 1.37], [6.12, 0.53, 5.99], [6.49, 1.64, 3.85], [2.92, 3.59, 1.0], [7.97, 4.85, 9.64], [2.5, 5.17, 3.06], [2.41, 3.94, 5.69], [6.03, 7.02, 6.23], [7.94, 9.71, 6.9], [7.17, 7.28, 10.68], [5.8, 1.34, 8.45], [4.44, 8.51, 4.59], [5.61, 3.78, 5.03], [6.79, 7.21, 2.47], [0.05, 6.03, 3.35], [8.73, 0.84, 4.72], [8.39, 8.93, 1.42], [4.01, 2.18, 6.73], [6.06, 5.15, 0.44], [7.84, 5.13, 4.92]], "Si": [[0.1, 4.93, 8.31], [6.59, 3.73, 1.07], [9.79, 10.58, 9.76], [7.03, 4.06, 5.86], [3.26, 10.05, 1.63], [4.24, 9.52, 8.43], [3.01, 2.47, 5.47], [0.72, 7.77, 6.08], [2.38, 1.11, 3.53], [1.94, 4.83, 1.48], [1.63, 2.52, 0.95], [7.6, 9.22, 8.44], [10.14, 7.72, 8.9], [1.56, 6.28, 3.81], [4.95, 0.92, 7.13], [5.45, 5.98, 7.38], [2.21, 10.86, 10.08], [6.71, 5.85, 9.98], [7.84, 7.4, 1.26], [5.32, 2.8, 3.68], [0.48, 2.07, 9.07], [2.86, 8.93, 4.31], [2.43, 5.27, 6.58], [7.31, 1.39, 5.25], [7.97, 10.31, 0.55]], "Zr": [[9.9, 5.21, 5.0], [5.46, 0.65, 10.55], [10.36, 2.2, 6.08], [1.64, 10.78, 6.75], [9.75, 4.89, 0.21], [5.95, 9.07, 6.14], [9.3, 9.65, 5.06]]}}, "density": {"method": "The volume that VASP's r²SCAN+rVV10 gave after the learned potential's quench.", "known_error": "It was 4% from the measured density (root mean square) in 45 oxide glasses and dense films.", "g_per_cm3": 4.06}, "thermal_conductivity": {"method": "Calculated by the harmonic theory of Allen and Feldman, in r²SCAN+rVV10 without spin, by our plane-wave PAW DFT code. That relaxed the cell's atoms again at its volume, to 0.003 eV/Å, and found its force constants by perturbation theory, at 500 eV and Γ. They were interpolated to 4×4×4 wavevectors, with the long-ranged forces of the Born charges. A mode's diffusivity sums its couplings to the others by the heat flux, and we gave that sum's delta function a Gaussian's standard deviation of 1.4 meV, which is four spacings of the lower half of the modes. The modes have Bose–Einstein statistics, and the structure is frozen at every temperature. Anharmonicity, the long free paths of sound waves, any electrons' heat and a film's interfaces are left out.", "known_error": "It usually reads low, and it failed its check on films. For about 55 bulk oxide glasses at room temperature, it gave a median 0.8 of the measured value, and 0.65 to 1.1 for eight in ten. About a quarter of those were measured as diffusivities, which we multiplied by our own heat capacities. For 19 oxide and nitride films the median was 0.8 too, but that range was 0.5 to 1.6, and it predicted the changes between one laboratory's films no better than assuming none. In–Zn and In–Ga–Zn oxides read 0.45 to 0.75, and no oxide of Hf or Zr could be checked. Other temperatures are nearly unchecked, and the cold values can be much lower still, as Si₃N₄'s was at 100 K.", "at_300_k_w_per_m_k": 0.839, "along_x_y_and_z_at_300_k_w_per_m_k": [0.782, 0.883, 0.852], "by_temperature_w_per_m_k": {"100 K": 0.385, "150 K": 0.554, "200 K": 0.678, "250 K": 0.77, "300 K": 0.839, "400 K": 0.932, "500 K": 0.988, "600 K": 1.02}}, "dielectric_response": {"method": "Perturbation theory in r²SCAN+rVV10 by our DFT code, on a shifted 2×2×2 mesh, with the ions' part from the harmonic modes at Γ. One soft mode can dominate that part in a cell.", "known_error": "These weren't themselves checked against measurements. In 356 oxide cells both constants were a median 2% above those of a method in VASP, whose static constant erred by about 25% against measured oxides. That one was 1.6 to 1.8 times too high for five of nine films with much La or Zr, and only 0.4 to 0.6 of the four highest measured constants, those of Nb₂O₅, SrTa₂O₆, LaLuO₃ and a bismuth borate.", "electronic_dielectric_constant": 3.76, "static_dielectric_constant": 13.6, "mean_born_charges_e": {"La": 4.15, "N": -2.45, "O": -2.13, "Si": 3.3, "Zr": 4.71}}, "run_times": ["r²SCAN+rVV10 relaxation, perturbation theory with a field and Allen–Feldman sums in our DFT code (101 atoms): 503 s on 16 vCPUs (AMD EPYC)."]}